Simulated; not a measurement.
{"formula": "PtCu4Ga", "space_group": "P-3m1", "property": "orbital make-up of the electronic states", "method": {"name": "r²SCAN, with Löwdin's projections of the states", "program": "our DFT code", "known_error": "In our tests on 61 crystals, our DFT code and VASP agreed within 0.05 eV on a centre and 1 point on a share nine times in ten, but another choice of orbitals often changes a share by 10 to 60% of itself, and typically moves a centre by 0.1 eV, or by 0.3 for an early metal's d and 0.7 for a metal's p."}, "notes": ["Our DFT code projects the states on free atoms' orbitals, made orthogonal by Löwdin's method, and our own script averages over energy, so counts and shares are approximate.", "A shell's centre is the mean energy of the middle 80% of its filled states, over all its element's atoms, and its marks are the means around their 10% and 90% points. Its count includes its share of the bonds, so a formally empty shell has one too.", "Energies are from the Fermi level, and states are counted down to −12 eV, or −17 for Ga 4s and Ga 4p. A shell may have gaps between its marks, so its centre is a mean and needn't be a level. Weight in a distant band can pull a mark far out, and the centre too.", "Densities of states are of both spins, and are converged to about 5%, except beside narrow peaks and in dips. Those at the Fermi level are averaged over about 0.1 eV, so beside a steep edge they take in its tail.", "The rest of the states lies in shells that aren't named, such as most elements' outer s, or in no orbital, as between the atoms. Most metals' empty p shells aren't projected on, so their neighbours' counts and shares take in part of that weight.", "These states are calculated without spin–orbit coupling, which would split Pt 5d."], "values": {"filled_shells": {"Pt 5d": {"electrons_per_atom": 9.2, "centre_eV": -3.67, "lower_mark_eV": -5.7, "upper_mark_eV": -1.4}, "Cu 3d": {"electrons_per_atom": 9.8, "centre_eV": -3.07, "lower_mark_eV": -4.6, "upper_mark_eV": -1.9}, "Ga 4s": {"electrons_per_atom": 1.3, "centre_eV": -7.62, "lower_mark_eV": -10.0, "upper_mark_eV": -2.0}, "Ga 4p": {"electrons_per_atom": 2.8, "centre_eV": -4.24, "lower_mark_eV": -7.3, "upper_mark_eV": -0.6}}, "states_at_the_fermi_level_per_eV_per_atom": 0.32, "mean_states_per_eV_per_atom_in_ranges_from_the_fermi_level": {"−1.5 to 0 eV": 0.44, "−0.3 to 0 eV": 0.32, "0 to 0.3 eV": 0.32, "0 to 1.5 eV": 0.27}, "shares_at_the_fermi_level_percent": {"Cu 3d": 25, "Ga 4p": 23, "Pt 5d": 17, "Ga 4s": 4, "the rest": 31}, "states_at_the_fermi_level_per_eV_per_atom_of_its_element": {"Pt 5d": 0.33, "Cu 3d": 0.12, "Ga 4s": 0.082, "Ga 4p": 0.43}}, "structure": {"cell": {"a": 4.163, "c": 5.057}, "sites": [["Pt", "1a", 0, 0, 0], ["Cu", "2d", "1/3", "2/3", 0.1996], ["Cu", "2d", "1/3", "2/3", 0.6969], ["Ga", "1b", 0, 0, 0.5]], "relaxed_in": "r²SCAN", "starting_structure": "a calculated one from the Alexandria database"}, "ground_state": {"method": "r²SCAN", "program": "our DFT code", "energy_above_hull_meV_per_atom": 68, "magnetic_order": "none"}, "notes_on_the_results": {"notes": ["Within 1.5 eV of the Fermi level the density of states, per eV and atom and averaged over about 0.1 eV, is highest (1.03) at the lower end of that range. Within 1.5 eV of the Fermi level it is lowest (0.18) at the upper end of that range."]}, "run_times": {"this_property": ["Our DFT code, r²SCAN single point with density of states (6 atoms, 700 k-points, 4,212-point k-mesh for the density of states): 44 s on 4 vCPUs (AMD EPYC)."]}}